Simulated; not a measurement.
{"formula": "Sr2CdGe2OS6", "space_group": "P-42_1m", "property": "a calculation that gave no result", "of": "the gap's shift by zero-point motion and by warming, and its slope", "method": {"name": "the gap with temperature, starting from the crystal as relaxed in r²SCAN", "program": "ABINIT 10.8.3", "settings": {"functional": "PBEsol"}, "in_general": "Second-order perturbation theory (Allen, Heine and Cardona, non-adiabatic) shifts the ground state's band edges by PBEsol's or r²SCAN's harmonic phonons, corrected for long polar waves. Thermal expansion comes from a learned potential, which relaxes the crystal itself, and its effect from the ground state's method. Anharmonicity, spin–orbit coupling and excitons are omitted. PBE's zero-point shifts mostly lie within 25% of measured ones (Miglio and others, 2020), and slopes are usually too gentle. A run that names no functional takes r²SCAN where the tool allows that for the crystal, and otherwise PBEsol. In our tests on 15 crystals, r²SCAN's zero-point shifts were 40% over measured ones at the median. PBEsol's shifts are ABINIT's or Quantum ESPRESSO 7.5's, with our own pseudopotentials. r²SCAN's are VASP's, from displaced supercells. Our scripts join the sums and work out α, the expansion, supercells' force constants and, outside ABINIT, the longest waves."}, "notes": ["Its times may leave out other runs that it had begun."], "structure": {"cell": {"a": 9.665, "c": 6.24}, "sites": [["Sr", "4e", 0.1558, 0.6558, 0.4875], ["Cd", "2a", 0, 0, 0], ["Ge", "4e", 0.3762, 0.8762, 0.0951], ["O", "2c", 0, 0.5, 0.788], ["S", "4e", 0.3664, 0.8664, 0.7507], ["S", "8f", 0.0623, 0.1848, 0.7345]], "relaxed_in": "r²SCAN", "starting_structure": "a measured one from the Crystallography Open Database"}, "notes_on_the_results": {"notes": ["It was stopped before it finished."]}, "run_times": {"this_calculation": ["ABINIT, PBEsol DFPT Allen–Heine–Cardona gap renormalisation with its ground state and phonons, unfinished (24 atoms, 16 k-points, 2×2×2 q-mesh): 20 h on 60 vCPUs (Intel Xeon)."]}}